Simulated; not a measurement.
{"formula": "Ba2Au2Sn", "space_group": "C2/c", "property": "Bader charges", "method": {"name": "r²SCAN, with Bader's analysis of the density", "program": "our DFT code", "known_error": "In our tests on over 100 crystals, our DFT code's and VASP's mean charges of an element differed by 0.01 e in the median, and by about 0.3 e at most, in perchlorates, where our DFT code's match a calculation with all the electrons."}, "notes": ["A Bader charge is not an oxidation state: in a salt it's usually smaller, and in an alloy it also counts how the atoms share the space.", "Our own script averages the atoms' charges, and gives any maximum of the density on a bond between two like atoms of a non-metal or metalloid to those atoms.", "Electrons between the atoms, as in an electride, count as an atom's unless the density has a maximum there.", "The values leave out spin–orbit coupling."], "structure": {"cell": {"a": 11.145, "b": 6.258, "c": 9.025, "beta": 105.9}, "sites": [["Ba", "8f", 0.1493, 0.1469, 0.1489], ["Au", "8f", 0.1387, 0.3693, 0.4876], ["Sn", "4e", 0, 0.6572, 0.25]], "relaxed_in": "r²SCAN", "starting_structure": "a calculated one from the Alexandria database"}, "values": {"mean_charges_e": {"Ba": 1.25, "Au": -0.95, "Sn": -0.6}, "mean_basin_volumes_Å3": {"Ba": 27.8, "Au": 30.2, "Sn": 35.3}}, "ground_state": {"method": "r²SCAN", "program": "our DFT code", "energy_above_hull_meV_per_atom": 38, "magnetic_order": "none"}, "notes_on_the_results": {"notes": ["The remaining notes are on the crystal's structure and ground state.", "Another structure of this formula, one from Alexandria in space group Immm, lies 9 meV per atom below the crystal."]}, "run_times": {"this_property": ["Our DFT code, r²SCAN single point with Bader charges (10 atoms, 300 k-points): 16 s on 16 vCPUs (AMD EPYC)."]}}